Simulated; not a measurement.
{"formula": "Mg", "space_group": "P6_3/mmc", "property": "the elastic constants, and the bulk, shear and Young's moduli", "method": {"name": "small strains, starting from the crystal as relaxed in revPBE", "program": "our DFT code", "run_in": "revPBE", "as_run": ["Our DFT code strained the relaxed crystal, in revPBE."], "in_general": "The cell is strained slightly along each independent direction, its atoms are relaxed, and the elastic constants are read from the stresses, in the ground state's own method and magnetic order. The moduli are Hill's means for a dense polycrystal at 0 K. They say how a perfect crystal gives at first, and nothing of when it yields or breaks. Our DFT code, VASP or ABINIT gives the forces and stresses, and our own scripts fit the constants to them. Outside our DFT code they also relax the atoms, and they correct VASP's stress for its cutoff."}, "notes": ["Our DFT code strained the relaxed crystal, in revPBE."], "values": {"bulk_modulus_in_GPa": 35, "shear_modulus_in_GPa": 18, "Young's_modulus_in_GPa": 46}, "structure": {"cell": {"a": 3.224, "c": 5.236}, "sites": [["Mg", "2c", "1/3", "2/3", 0.25]], "relaxed_in": "revPBE", "starting_structure": "a measured one from the Crystallography Open Database"}, "notes_on_the_results": {"notes": ["Elastic constants in GPa (atoms relaxed under strains of about 2%, x along a and y in the plane of a and b): C₁₁ = 59.2, C₁₂ = 25.4, C₁₃ = 20.2, C₃₃ = 62.2, C₄₄ = 17.3.", "A polycrystal, by Hill's mean: bulk modulus 34.7 GPa, shear modulus 17.9 GPa, Young's modulus 45.7 GPa, Poisson's ratio 0.28."]}, "run_times": {"this_calculation": ["Our DFT code, revPBE relaxation in a fixed cell for the elastic constants, 2 runs (2 atoms, 10,000 k-points, 1 step): 2 to 3 s each on 4 vCPUs (AMD EPYC).", "Our DFT code, revPBE relaxation in a fixed cell for the elastic constants, 2 runs (2 atoms, 10,000 k-points, 3 steps): 10 to 13 s each on 16 vCPUs (AMD EPYC).", "Together these used 6.5 vCPU-minutes."]}}